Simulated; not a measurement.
{"formula": "Sr3LaCo4O12", "space_group": "Pm", "property": "magnetic ordering temperature, exchange couplings and magnons", "method": {"name": "r²SCAN+U (U = 2.3 eV on Co) fit to collinear orders' energies, with a classical Monte Carlo", "program": "The DFT code and UppASD 6.0.2", "known_error": "On oxides and fluorides with a U it was mostly too low, and came within a quarter of the measured ordering temperature for 7 of 9 in our first test but only 1 of 11 in a second, where it gave 0.1 to 2 times the measured one, and it was far too high for a ferromagnetic iodide."}, "notes": ["These values belong to the calculated collinear order, which may well not be the real one, and another order would have others.", "The couplings are from the energies of collinear orders, with the relaxed crystal held. 25 runs were made, in cells of up to 40 atoms. The k-meshes have 36 to 72 points.", "The Curie–Weiss temperature is much rougher than an ordering temperature, and can have the wrong sign where couplings compete.", "A coupling's neighbours are the number of such pairs that an atom of its first site has, on average.", "With the same couplings, quantum spins S would have mean-field and Curie–Weiss temperatures (S + 1)/S times as large as these classical ones.", "With a U the couplings and magnons may still be too strong. Classical spins order too low, which can hide that in the temperature.", "An element's sites are numbered as they come in the structure.", "The remaining notes are on the crystal's structure and ground state.", "In our tests on oxides, the gap in r²SCAN with a U missed measured ones by 0.5 eV on average, and was about as often too wide as too narrow.", "r²SCAN+U can choose the wrong magnetic order, or give one to a crystal that really has none."], "caution": "Some of these results are doubtful; see the notes after them.", "structure": {"cell": {"a": 4.845, "b": 5.393, "c": 9.211, "beta": 89.98}, "sites": [["Sr", "1a", 0, 0, 0], ["Sr", "1a", 0.4898, 0, 0.6579], ["Sr", "1b", 0.5016, 0.5, 0.1615], ["La", "1b", -0.0071, 0.5, 0.4832], ["Co", "1a", 0.3465, 0, 0.3293], ["Co", "1a", 0.8449, 0, 0.3284], ["Co", "1b", 0.1407, 0.5, 0.8234], ["Co", "1b", 0.6408, 0.5, 0.8226], ["O", "1a", 0.0922, 0, 0.487], ["O", "1a", 0.6024, 0, 0.1715], ["O", "1b", 0.373, 0.5, 0.6664], ["O", "1b", 0.8982, 0.5, 0.9757], ["O", "2c", 0.0938, 0.2357, 0.253], ["O", "2c", 0.3942, 0.2727, 0.9003], ["O", "2c", 0.605, 0.2364, 0.4087], ["O", "2c", 0.8834, 0.2739, 0.743]], "relaxed_in": "r²SCAN+U (U = 2.3 eV on Co)", "starting_structure": "a guess, made by putting other elements into another crystal's structure, and relaxing or resizing it with learned potentials"}, "values": {"neel_temperature_K": 4.9, "mean_field_temperature_K": 22, "curie_weiss_temperature_K": 3.9, "model_keeps_the_order": null, "magnon_bandwidth_meV": null, "mean_spins_with_what_they_induce_μB": {"Co2": 1.0, "Co3": 1.0, "Co4": 1.0}, "chief_couplings": [{"pair": "Co3–Co4", "distance_Å": 2.42, "neighbours": 1, "spins": "opposed", "J_meV": -1.43}, {"pair": "Co3–Co4", "distance_Å": 2.42, "neighbours": 1, "spins": "opposed", "J_meV": -0.45}, {"pair": "Co3–Co4", "distance_Å": 5.91, "neighbours": 2, "spins": "parallel", "J_meV": 0.05}, {"pair": "Co2–Co2", "distance_Å": 4.84, "neighbours": 2, "spins": "parallel", "J_meV": 2.81}, {"pair": "Co3–Co3", "distance_Å": 4.84, "neighbours": 2, "spins": "parallel", "J_meV": 0.56}, {"pair": "Co3–Co3", "distance_Å": 5.39, "neighbours": 2, "spins": "opposed", "J_meV": -0.22}, {"pair": "Co4–Co4", "distance_Å": 4.84, "neighbours": 2, "spins": "parallel", "J_meV": 0.56}, {"pair": "Co4–Co4", "distance_Å": 5.39, "neighbours": 2, "spins": "opposed", "J_meV": -0.59}, {"pair": "Co2–Co3", "distance_Å": 5.49, "neighbours": 2, "spins": "half opposed", "J_meV": 0.05}, {"pair": "Co2–Co3", "distance_Å": 5.56, "neighbours": 2, "spins": "half opposed", "J_meV": 0.11}, {"pair": "Co2–Co3", "distance_Å": 6.3, "neighbours": 2, "spins": "half opposed", "J_meV": -0.07}]}, "ground_state": {"method": "r²SCAN+U", "program": "dft", "energy_above_hull_meV_per_atom": 14, "magnetic_order": "antiferromagnetic", "kind_of_order_is_decided_in_this_method": false}, "notes_on_the_results": {"notes": ["They are fitted to E = −Σ J e·e over pairs of unit vectors, so a positive J favours parallel spins. There are 16 couplings, out to 6.4 Å, which take in those of longer bonds. Of the couplings, 5 are too small to tell from none, and taken as none. The fit misses the energies by 0.04 meV per spin, where those energies span 4.3 meV per spin.", "All of one atom's couplings add up to: Co2 +5.62, Co3 +3.54, Co4 +4.27 meV. In such a sum each counts as positive where it favours this order. In the model, parallel spins lie 1.7 meV per spin above this order, with the structure held.", "Cooled in UppASD, the model ends in a spiral or canted state, 0.01 meV per spin below this order. That gain is 0.2% of the cooled state's energy. In that state the Co2–Co3 pairs at 5.56 Å that are opposed in this order have a mean cosine of +0.12, and the Co2–Co3 pairs at 5.56 Å that are parallel in this order have a mean cosine of +0.12. The gain is under twice what the fit misses its own energies by, so it doesn't show which state is really lower.", "In a classical Monte Carlo (UppASD) the cooled state orders at 4.9 K, against 22 K in mean field. That state isn't the collinear order that was calculated, but is nearly level with it and has no net moment either, so its temperatures are taken for the crystal's. In one direction its order has next to no stiffness, since its layers or chains are hardly coupled or since couplings cancel, and a lone layer or chain of such spins never quite orders. So the Monte Carlo's figure is only an estimate: the temperature at which the order spreads across the finite sample that was simulated, or across one of its layers. Whether and where the real crystal orders would depend on its anisotropy and on quantum fluctuations, which are left out.", "The remaining notes are on the crystal's structure and ground state.", "The magnetic order is undecided, since the lowest states are too close to rank with confidence.", "The gap depends on the order: in r²SCAN+U and on the same k-points, another state, with a net moment of 1.0 μB per formula unit, has a gap that is 0.11 eV narrower."]}, "run_times": {"this_property": ["r²SCAN+U single point, 25 runs (spin-polarised): from 12 s (20 atoms, 72 k-points) to 3.0 min (40 atoms, 36 k-points) on 16 vCPUs, summing to 31 min.", "UppASD, classical Heisenberg Monte Carlo temperature scan with the model's ground state (6 spins and 30 couplings per cell, supercells of some thousands of spins): 51 s on 16 vCPUs (AMD EPYC).", "Together these used 8.6 vCPU-hours."]}}